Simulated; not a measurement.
{"formula": "BaSr3O4", "space_group": "Cmmm", "property": "point defect", "of": {"defect": "Sr vacancy", "site": ["Sr", "4f", 0.25, 0.25, 0.5]}, "method": {"name": "HSE06 supercell at one k-point, with the atoms held where r²SCAN left them after a search in PBEsol, and corrected for its size", "program": "VASP 6.6.1, with our DFT code for the band gap and the permittivities, and pydefect 0.10.1 for the correction", "known_error": "This sort of defect wasn't checked systematically, but donors' levels deeper than 0.1 eV were 0.3 eV from measured ones on average, and anion vacancies' 0.5 eV; it binds localised holes less deeply than our study in r²SCAN, by up to 2 eV in the widest gaps."}, "notes": ["Only the nearest neighbours are listed, so longer bonds may be left out.", "The remaining notes are on the crystal's structure and ground state.", "The gap in r²SCAN is typically 20 to 30% too narrow, by our tests."], "caution": "Some of these results are doubtful; see the notes after them.", "values": {"host_band_gap_eV": 4.17, "stable_charges": [0, -1, -2], "further_charges_may_be_stable": true, "transition_levels": [{"charges": "0/-1", "above_valence_band_eV": 0.49, "below_conduction_band_eV": 3.68}, {"charges": "-1/-2", "above_valence_band_eV": 0.63, "below_conduction_band_eV": 3.54}]}, "structure": {"cell": {"a": 7.45, "b": 10.521, "c": 3.715}, "sites": [["Ba", "2a", 0, 0, 0], ["Sr", "2b", 0.5, 0, 0], ["Sr", "4f", 0.25, 0.25, 0.5], ["O", "4h", 0.261, 0, 0.5], ["O", "4i", 0, 0.255, 0]], "relaxed_in": "r²SCAN", "starting_structure": "a calculated one from the Alexandria database"}, "ground_state": {"method": "r²SCAN", "program": "our DFT code", "energy_above_hull_meV_per_atom": 26, "magnetic_order": "none"}, "notes_on_the_results": {"notes": ["Charges from +2 to −2 were calculated, in a supercell of 48 atoms whose images lie 9.8 Å apart. There, at one mean-value k-point, away from Γ, VASP relaxed 24 defect structures with PBEsol, and then, with r²SCAN, the best at each charge that the defect held. A relaxation stops, often at its first step in the second functional, once it is predicted to gain under 4 meV more in the first or 8 meV in the second, and that gain is counted. One that runs out of steps may have up to 50 meV left. The size correction (after Kumagai and Oba) uses a static permittivity of 23 to 25 by axis. Of two sites it is on the one that is lowest at a charge of −2, by 1.16 eV in PBEsol. Its other charges were started only there, and on another site its levels may differ.", "VASP then ran HSE06 on four of the defect's structures and on the perfect cell, with the atoms held. Those are the states that were stable in r²SCAN or might become so, and the hybrid hasn't tested any other charge. The valence-band top is the perfect cell's highest level, moved by r²SCAN's step from its k-point to the true top, and the gap of 4.2 eV is HSE06's by our DFT code.", "As the Fermi level rises through the gap, the defect's charge goes from 0 to −1, then −2. (0/−1) lies 0.49 eV above the valence-band top and 3.68 eV below the conduction-band bottom. (−1/−2) lies 0.63 eV above the valence-band top and 3.54 eV below the conduction-band bottom. No positive state was found to be stable in the gap.", "Counting from the valence-band top, the study from r²SCAN's energies, in the same gap, has (0/−1) not settled; (−1/−2) at 1.07 eV. That study's energy at a charge of −1 isn't plain r²SCAN's, whose self-interaction tends to spread a carrier. The trapped hole's energy is taken from its orbital, as calculated in the same structure without that carrier.", "At a charge of −2, its 6 nearest O (at first 2.63 Å away) move about 0.25 Å outwards. At a charge of −1, with one unpaired electron and 86% of the atoms' spin on two O, its 6 nearest O (at first 2.63 Å away) move about 0.25 Å outwards. At a charge of 0, one O atom nearby moves 2.8 Å, into the empty site, and then has 1 O at 1.49 Å.", "At a charge of 0, HSE06 leaves a force of 0.7 eV/Å, net of any in the perfect cell, on an atom, so that state might gain up to some tenths of an eV by relaxing. With self-interaction taken out, the study in r²SCAN traps a hole 1.07 eV from the valence-band top, at a charge of −1. Methods can differ by half an eV or more on such a carrier, even on one structure.", "At a charge of 0 or above, the vacancy's holes can bond the anions around it in many ways. So further starting structures brought those anions together, or moved one towards the empty site. The most promising new structures, if any, were also relaxed in r²SCAN, and count where it finds them clearly lower. A still lower one isn't ruled out. At a charge of +1, r²SCAN's own state would be stable. It is left out, since this method can't put a further hole's energy on the same footing as the trapped first one's, so the defect may well turn positive.", "The charge −1 is stable by only 0.07 eV, which is within this method's error, so it may not be stable at all. HSE06 often makes so wide a gap too narrow, by a few tenths of an eV or, in the widest, by over 2 eV, so levels may lie further from one edge or both than is given, and one just inside the true gap may be missed.", "The remaining notes are on the crystal's structure and ground state.", "Learned potentials relaxed some other structures of this formula and put them higher, and DFT didn't calculate them, so one may still be lower."]}, "run_times": {"this_property": ["Our DFT code, r²SCAN single point (8 atoms, 54 k-points): 6 s on 4 vCPUs (AMD EPYC).", "Our DFT code, HSE06 single point with band energies (8 atoms, 45 k-points, bands at 3 k-points): 23 s on 16 vCPUs (AMD EPYC).", "Our DFT code, r²SCAN single point with band energies (8 atoms, 128 k-points, bands at 4 k-points): 5 s on 4 vCPUs (AMD EPYC).", "Our DFT code, r²SCAN DFPT Γ-point phonons, permittivity and Born charges with their ground state (8 atoms, 54 k-points, further k-points of its own for the field's response): 15 s on 16 vCPUs (AMD EPYC).", "pydefect, finite-size charge corrections, 28 runs: 2 to 4 s each on 4 vCPUs (AMD EPYC), summing to 68 s.", "Its runs, timed or not, include those on the perfect crystal, and the semilocal search for the defect's structures."]}}